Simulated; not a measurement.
{"formula": "Co3NiGa4", "space_group": "P4/mmm", "property": "magnetic ground state among collinear orders", "method": {"name": "r²SCAN", "program": "dft", "known_error": "On metals of V to Ni other than oxides and halides in our tests, it told rightly whether a magnet has a net moment or is an antiferromagnet in 82 of 96, made strong magnets' net moments 14% too large on average, and gave moments to 13 of 22 that have no magnetic order. Its competing phases and elements may have used any of our builds. Put on one zero, their energies agreed within 0.13 meV per atom in nine of ten, but about one magnetic run in fifty ended in another state."}, "notes": ["The moments are spins alone, and a site's is that within a sphere whose radius is about 0.4 of its atom's shortest bond.", "A label such as Co1 counts that element's sites, in the structure's order.", "r²SCAN puts the magnetic metals Cr, Fe and Co too low in energy beside many of their compounds, so one that has been made can seem unstable, most of all where that element is among its competing phases.", "Plain r²SCAN's moments in the antiferromagnetic metals that we tested were about right where the measured ones are large, but 1 to 2 μB too high where those are about 2 μB or less. Plain r²SCAN also gives moments, small or large, to many metals that have no magnetic order."], "caution": "Some of these results are doubtful; see the notes after them.", "structure": {"cell": {"a": 2.868, "c": 11.445}, "sites": [["Co", "1a", 0, 0, 0], ["Co", "2g", 0, 0, 0.2513], ["Ni", "1b", 0, 0, 0.5], ["Ga", "2h", 0.5, 0.5, 0.1245], ["Ga", "2h", 0.5, 0.5, 0.3735]], "relaxed_in": "r²SCAN", "starting_structure": "a calculated one from the Alexandria database"}, "values": {"magnetic_order": "antiferromagnetic", "kind_of_order_is_decided_in_this_method": true, "net_moment_μB_per_formula_unit": 0.0, "site_moments_μB": {"Co1": [0.77, -0.77], "Co2": [0.89, -0.89], "Ni": [0.09, -0.09]}, "list_of_orders": [{"order": "spins opposed in all of the Co1–Co2 pairs at 2.82 Å, none of the Co1–Co1 pairs at 2.88 Å and none of the Co2–Co2 pairs at 5.69 Å", "energy_meV_per_magnetic_atom": 0}, {"order": "the ground state's order (spins opposed in none of the Co1–Co2 pairs at 2.82 Å, half of the Co1–Co1 pairs at 2.88 Å and none of the Co2–Co2 pairs at 5.69 Å)", "energy_meV_per_magnetic_atom": 2.3}, {"order": "spins opposed in all of the Co1–Co2 pairs at 2.82 Å, half of the Co1–Co1 pairs at 2.88 Å and none of the Co2–Co2 pairs at 5.69 Å", "energy_meV_per_magnetic_atom": 12.9}]}, "ground_state": {"method": "r²SCAN", "program": "dft", "energy_above_hull_meV_per_atom": 19}, "notes_on_the_results": {"notes": ["By their coarse meshes of k-points, the list's energies can be several meV off.", "Spins are opposed in half of the Co1–Co1 pairs at 2.87 Å and in half of the Co2–Co2 pairs at 2.87 Å. The spins form alternating (100) layers, 2.9 Å apart.", "This is the lowest state found from 14 collinear starts. The list's distances and energies, per Co, are from rougher runs with fewer k-points, on the structure relaxed from parallel spins. With the two compared states relaxed and with the full k-points, this state lies 6.9 meV per Co below the state that parallel spins led to. The order that is lowest in the list ends 6.9 meV per Co above this one. Some spins of a parallel start turned over by themselves, so there is no relaxed parallel state to compare with. The list leaves out further states, from +13.9 up.", "In its magnetic order, a distortion strains the crystal by up to 1.8%, which is averaged out in the structure that is given."]}}